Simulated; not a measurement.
{"formula": "ZnGeN2", "space_group": "Pna2_1", "property": "surface energy and band edges", "of": {"face": "(1 0 0)", "termination": "ZnGeN2, with ZnGeN2 at 0.88 Å beneath it as cut"}, "method": {"name": "r²SCAN on a slab, with HSE06 for the band edges that are marked so", "program": "dft", "known_error": "In our tests on ten faces, ionisation energies were on average 0.4 eV off in HSE06 and 0.8 in r²SCAN, and up to 1.1 and 1.7 too low (MgO), and seven faces' affinities 0.3 and 0.4 eV off on average, and up to 0.9 and 1.2; the surface energy is untested."}, "notes": ["The band edges are the crystal's own, and leave out the face's states in the gap.", "The cut breaks 6.0 Ge–N (1.86 Å) and 6.0 Zn–N (2.04 Å) bonds per nm², for the two new faces together.", "The slab is bare and stoichiometric. A learned potential (PET-OMat) chose its cut and starting positions, from which r²SCAN relaxed it, with its middle held. A reconstruction may have been missed.", "The remaining notes are on the crystal's structure and ground state.", "The gap in r²SCAN is typically 20 to 30% too narrow, by our tests."], "structure": {"cell": {"a": 5.447, "b": 6.425, "c": 5.187}, "sites": [["Zn", "4a", 0.0837, 0.1245, 0], ["Ge", "4a", 0.0766, 0.6254, 0.0009], ["N", "4a", 0.0661, 0.61, 0.3596], ["N", "4a", 0.0979, 0.1403, 0.393]], "relaxed_in": "r²SCAN", "starting_structure": "a measured one from the Crystallography Open Database", "slab": {"atoms": 48, "thickness_A": 16.3, "surface_cell": {"a": 5.19, "b": 6.42, "gamma": 90.0}}}, "values": {"surface_energy_J_per_m2": 1.84, "ionisation_energy_eV": 6.14, "electron_affinity_eV": 3.84, "ionisation_energy_hse06_eV": 6.63, "electron_affinity_hse06_eV": 3.38, "gap_at_face_eV": 1.42, "filled_surface_states_above_valence_top_eV": 0.58, "empty_surface_states_below_conduction_bottom_eV": 0.3, "tensile_surface_stress_averaged_over_directions_N_per_m": -1.2, "outer_atoms_move_out_from_slab_middle_A": {"N": {"least": -0.08, "greatest": 0.03}, "Ge": -0.34, "Zn": -0.19}}, "ground_state": {"method": "r²SCAN", "program": "dft", "energy_above_hull_meV_per_atom": 0, "magnetic_order": "none"}, "run_times": {"this_property": ["The learned potential PET-OMat, first guess at the structure, which DFT may not use (16 atoms): 12 s on 4 vCPUs (AMD EPYC).", "The learned potential PET-OMat, screening and relaxations of candidate slabs, 3 runs (at most 128 atoms): from 59 s (1 face) to 5.7 min (13 faces) on 16 vCPUs, summing to 10 min.", "r²SCAN relaxation in a fixed cell, 6 runs (cell with vacuum): from 31 s (32 atoms, 12 k-points, 4 steps) to 4.8 min (80 atoms, 15 k-points, 4 steps) on 16 vCPUs (AMD EPYC), summing to 13 min.", "r²SCAN single point, 9 runs: from 6 s (16 atoms, 4×4×4 k-mesh) to 46 s (48 atoms, 8 k-points, cell with vacuum) on 4 vCPUs (AMD EPYC), summing to 2.9 min.", "r²SCAN single point, 7 runs: from 22 s (48 atoms, 16 k-points, cell with vacuum) to 30 min (80 atoms, 77 k-points, cell with vacuum) on 16 vCPUs (AMD EPYC), summing to 40 min.", "r²SCAN single point with band energies, 3 runs (cell with vacuum): from 80 s (48 atoms, 16 k-points, bands at 29 k-points) to 10 min (80 atoms, 24 k-points, bands at 22 k-points) on 16 vCPUs (AMD EPYC), summing to 15 min.", "r²SCAN single point with band energies (16 atoms, 54 k-points, bands at 1 k-point): 5 s on 4 vCPUs (AMD EPYC).", "HSE06 single point, 4 runs: from 38 s (16 atoms, 54 k-points) to 23 min (48 atoms, 8 k-points, cell with vacuum) on 16 vCPUs, summing to 30 min.", "Together these used 29 vCPU-hours.", "These runs were for 4 cuts of its faces together."]}}